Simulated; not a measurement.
{"formula": "CaSeO3", "space_group": "P2_1", "property": "electric field gradients and quadrupole couplings", "method": {"name": "r²SCAN", "program": "dft", "known_error": "In our tests on 74 crystals, 83 quadrupole couplings of various elements lay typically 10% from the measured ones, and within 25% four times in five, though small ones can be far off."}, "notes": ["The gradients are for atoms at rest. Vzz is the tensor's principal value of largest size. A coupling is the size of eQVzz/h, for the isotope's tabulated quadrupole moment Q (Stone, IAEA, INDC(NDS)-0833, 2021). A site's number counts its element's sites in the structure's order.", "The remaining notes are on the crystal's structure and ground state.", "The gap in r²SCAN is typically 20 to 30% too narrow, by our tests."], "caution": "Some of these results are doubtful; see the notes after them.", "structure": {"cell": {"a": 8.577, "b": 5.586, "c": 11.194, "beta": 110.32}, "sites": [["Ca", "2a", 0.0029, 0, 0.1363], ["Ca", "2a", 0.0215, 0.051, 0.614], ["Ca", "2a", 0.2971, 0.0109, 0.9523], ["Se", "2a", 0.2277, 0.5137, 0.1637], ["Se", "2a", 0.2843, 0.0666, 0.4697], ["Se", "2a", 0.3206, 0.5651, 0.7674], ["O", "2a", 0.0564, 0.5747, 0.2012], ["O", "2a", 0.1604, 0.2817, 0.0579], ["O", "2a", 0.1643, 0.7565, 0.7657], ["O", "2a", 0.1661, 0.8385, 0.4928], ["O", "2a", 0.1779, 0.2916, 0.5104], ["O", "2a", 0.1987, 0.7396, 0.0552], ["O", "2a", 0.2285, 0.0867, 0.3106], ["O", "2a", 0.2318, 0.3095, 0.7995], ["O", "2a", 0.4565, 0.653, 0.9119]], "relaxed_in": "r²SCAN", "starting_structure": "a calculated one from the Alexandria database"}, "values": {"sites": {"Ca1": {"Vzz_1e21_V_per_m2": -2.4, "asymmetry": 0.21, "isotope": "43Ca", "quadrupole_coupling_size_MHz": 2.37, "highest_NQR_line_MHz": 0.506}, "Ca2": {"Vzz_1e21_V_per_m2": 1.4, "asymmetry": 0.95, "isotope": "43Ca", "quadrupole_coupling_size_MHz": 1.38, "highest_NQR_line_MHz": 0.268}, "Ca3": {"Vzz_1e21_V_per_m2": 3.03, "asymmetry": 0.5, "isotope": "43Ca", "quadrupole_coupling_size_MHz": 2.99, "highest_NQR_line_MHz": 0.624}, "Se1": {"Vzz_1e21_V_per_m2": -35.9, "asymmetry": 0.11}, "Se2": {"Vzz_1e21_V_per_m2": -35.8, "asymmetry": 0.07}, "Se3": {"Vzz_1e21_V_per_m2": -36.1, "asymmetry": 0.02}, "O1": {"Vzz_1e21_V_per_m2": 14.1, "asymmetry": 0.12, "Vzz_axis": "towards a neighbouring Se", "isotope": "17O", "quadrupole_coupling_size_MHz": 8.73, "highest_NQR_line_MHz": 2.61}, "O2": {"Vzz_1e21_V_per_m2": 14.0, "asymmetry": 0.14, "Vzz_axis": "towards a neighbouring Se", "isotope": "17O", "quadrupole_coupling_size_MHz": 8.64, "highest_NQR_line_MHz": 2.58}, "O3": {"Vzz_1e21_V_per_m2": 13.5, "asymmetry": 0.11, "Vzz_axis": "towards a neighbouring Se", "isotope": "17O", "quadrupole_coupling_size_MHz": 8.33, "highest_NQR_line_MHz": 2.49}, "O4": {"Vzz_1e21_V_per_m2": 13.3, "asymmetry": 0.16, "Vzz_axis": "towards a neighbouring Se", "isotope": "17O", "quadrupole_coupling_size_MHz": 8.25, "highest_NQR_line_MHz": 2.46}, "O5": {"Vzz_1e21_V_per_m2": 13.5, "asymmetry": 0.16, "Vzz_axis": "towards a neighbouring Se", "isotope": "17O", "quadrupole_coupling_size_MHz": 8.36, "highest_NQR_line_MHz": 2.49}, "O6": {"Vzz_1e21_V_per_m2": 13.3, "asymmetry": 0.13, "Vzz_axis": "towards a neighbouring Se", "isotope": "17O", "quadrupole_coupling_size_MHz": 8.24, "highest_NQR_line_MHz": 2.46}, "O7": {"Vzz_1e21_V_per_m2": 13.3, "asymmetry": 0.2, "Vzz_axis": "towards a neighbouring Se", "isotope": "17O", "quadrupole_coupling_size_MHz": 8.23, "highest_NQR_line_MHz": 2.45}, "O8": {"Vzz_1e21_V_per_m2": 13.1, "asymmetry": 0.15, "Vzz_axis": "towards a neighbouring Se", "isotope": "17O", "quadrupole_coupling_size_MHz": 8.13, "highest_NQR_line_MHz": 2.43}, "O9": {"Vzz_1e21_V_per_m2": 13.2, "asymmetry": 0.26, "Vzz_axis": "towards a neighbouring Se", "isotope": "17O", "quadrupole_coupling_size_MHz": 8.18, "highest_NQR_line_MHz": 2.42}}}, "ground_state": {"method": "r²SCAN", "program": "dft", "energy_above_hull_meV_per_atom": 14, "magnetic_order": "none"}, "notes_on_the_results": {"notes": ["By Löwdin's projections, O1's p orbital along the axis of Vzz holds 1.40 electrons, and the two across it 1.79 each on average; O2's p orbital along the axis of Vzz holds 1.40 electrons, and the two across it 1.79 each on average; O5's p orbital along the axis of Vzz holds 1.41 electrons, and the two across it 1.80 each on average. These counts move charge from anions to cations, so they compare only between sites with like neighbours, and to about 0.03 electron. In our tests such counts followed large changes of a gradient, but not always those of about 10%.", "Where the asymmetry is near 1, Vzz's sign and axis say little.", "The remaining notes are on the crystal's structure and ground state.", "The crystal lies 14 meV per atom above another structure of this formula, one from the Materials Project in space group P2_1/c."]}, "run_times": {"this_property": ["r²SCAN single point with electric field gradients (30 atoms, 96 k-points): 25 s on 16 vCPUs (AMD EPYC).", "r²SCAN single point (30 atoms, 96 k-points): 44 s on 16 vCPUs (AMD EPYC).", "Together these used 18 vCPU-minutes."]}}